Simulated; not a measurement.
{"formula": "Ca3AgGa3Si2", "space_group": "P-62m", "property": "optical response and colour of a metal", "method": {"name": "r²SCAN", "program": "dft", "known_error": "In our tests on 21 metals, its reflectance near 633 nm missed the measured one by 4 percentage points in the median, but by 19 to 28 in copper, TiN and AuAl₂, and in an earlier test by 38 in VN."}, "notes": ["The spectrum is that of independent particles, without local fields or spin–orbit coupling. The free electrons' damping isn't calculated, but taken as 0.1 eV. The transitions between bands are smeared by 0.1 eV, and their lifetimes, which would smooth peaks and dips, are left out.", "A reflectance is a flat surface's at normal incidence, and the colour is that of its mirror reflection in daylight. They and ε are means over polarisations. The film is free-standing and has that mean ε, and the sunlight is AM1.5G. The sphere is far smaller than the wavelength, and a value for a range is a mean over photon energy. The dip is the lowest clear local minimum from 390 to 750 nm, and its place is only rough.", "The lowest plasmon is taken as the first energy at which ε₁ rises through zero with an ε₂ under 2, or under 5 if that zero is sharp. The strongest peak of energy loss can lie far higher. Over 8 eV ε₁ often grazes zero, so the plasmon can be many eV wide, and another zero could have counted. Its energy hasn't been tested against measurement."], "values": {"unscreened_plasma_energy_of_free_electrons_eV": 3.19, "least_unscreened_plasma_energy_over_polarisations_eV": 3.11, "polarisation_of_plasmon_and_onset": "none, as they are those of the mean ε", "lowest_plasmon_eV": 13.59, "interband_onset_eV": null, "reflectance_percent": {"450 nm": 59, "550 nm": 64, "633 nm": 59, "650 nm": 56}, "permittivity_at_633_nm": {"ε1": 8.1, "ε2": 35}, "dip_in_reflectance": {"wavelength_nm": 400, "reflectance_percent": 50}, "interband_ε2": {"0.5 eV": 8.1, "0.75 eV": 12, "1 eV": 26, "1.25 eV": 42, "1.5 eV": 29, "2 eV": 36, "3 eV": 14, "5 eV": 6.0}, "colour_CIELAB": {"L*": 83, "a*": -3, "b*": 4, "C*": 5}, "sunlight_absorbed_by_an_opaque_piece_percent": 43, "daylight_through_a_10_nm_film_percent": 14, "width_of_hyperbolic_range_eV": 0.0, "absorption_of_a_small_sphere_in_water_um2_per_um3": {"400 to 700 nm": 14, "700 to 1350 nm": 3.9}, "mean_interband_ε2_from_800_to_2500_nm": 25}, "structure": {"cell": {"a": 6.948, "c": 4.41}, "sites": [["Ca", "3f", 0.4252, 0, 0], ["Ag", "1a", 0, 0, 0], ["Ga", "3g", 0.7509, 0, 0.5], ["Si", "2d", "1/3", "2/3", 0.5]], "relaxed_in": "r²SCAN", "starting_structure": "a guess, made by putting other elements into a known structure and scaling its cell"}, "ground_state": {"method": "r²SCAN", "program": "dft", "energy_above_hull_meV_per_atom": 78, "magnetic_order": "none"}, "notes_on_the_results": {"notes": ["The free electrons' plasma energy is 3.19 eV (3.1 across c and 3.3 along c). The mean ε₁ first rises through zero at 0.52 eV, but with an ε₂ of 15 that is too damped to count as a plasmon. The lowest zero that is sharp, or has little loss, is the plasmon at 13.59 eV.", "Up to 8 eV, the mean ε₂ of the transitions between bands has local peaks of 46 at 1.2 eV and 35 at 2.0 eV. It is already over 1 at 0.3 eV, the lowest energy that is looked at, so no onset is given. A clear window, in which it stays under 1 just above the plasmon, is looked for only where the plasmon lies under 5 eV.", "At 633 nm, by axis, ε is 7.1 + 42i across c and 10 + 22i along c. Depending on the polarisation, it reflects 63% across c and 50% along c, a contrast of 12 points by the unrounded values.", "Between 0.5 and 5 eV, a small sphere of it in water absorbs with its most prominent peak at 2.89 eV, where its cross-section for each volume is 26 μm² per μm³ and ε is −1.5 + 5.5i for the polarisation that absorbs most. By 5 eV that cross-section has risen further, to 96. The sphere's plasmon needs ε₁ near −3.5 and a small ε₂.", "From 2.98 eV to 4.49 eV, ε₁ is negative for one polarisation and positive for another, and that is the widest of several such stretches. But to count as hyperbolic it has to be larger in size than ε₂ in both, and no such range is 0.05 eV wide. Within that stretch it comes nearest at 3.84 eV, where ε is −8.0 + 7.5i across c and 5.9 + 8.0i along c."]}, "run_times": {"this_property": ["r²SCAN single point with independent-particle optics (9 atoms, 490 k-points, 117 bands, k·p interpolation between the k-points): 76 s on 4 vCPUs (AMD EPYC)."]}}